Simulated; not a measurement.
{"formula": "K2ZnP2O7", "space_group": "P4_2/mnm", "property": "elastic stiffness", "method": {"name": "r²SCAN, from the stresses under strains of about 1% with the atoms relaxed, at 0 K", "program": "dft", "known_error": "In our tests of r²SCAN on semiconductors and insulators without moments, the bulk modulus was typically 6% from the measured one (167 crystals), and the shear modulus 4%, mostly too high (57)."}, "notes": ["The constants are the independent ones, in Voigt's notation, with x along a and y in the plane of a and b.", "The first three moduli are a polycrystal's, as Hill's means of Reuss's and Voigt's bounds, and they give the sound speeds and the Debye temperature. The hydrostatic bulk modulus is a single crystal's, in the limit of zero pressure. The minimum conductivity is Cahill's estimate of what vibrations alone would carry in the same solid fully disordered, at high temperature, and isn't the crystal's.", "An elastically stable crystal can still have unstable vibrations.", "The remaining notes are on the crystal's structure and ground state.", "The gap in r²SCAN is typically 20 to 30% too narrow, by our tests."], "values": {"bulk_modulus_GPa": 52.1, "shear_modulus_GPa": 28.5, "young_modulus_GPa": 72.4, "poisson_ratio": 0.27, "elastically_stable": true, "elastic_constants_GPa": {"C11": 104, "C12": 45.5, "C13": 25.4, "C33": 78.9, "C44": 22.8, "C66": 37.1}, "density_g_per_cm3": 3.02, "hydrostatic_bulk_modulus_GPa": 51.0, "bulk_modulus_bounds_GPa": [51.0, 53.2], "shear_modulus_bounds_GPa": [27.9, 29.2], "universal_anisotropy_index": 0.28, "bulk_over_shear_modulus": 1.83, "young_moduli_along_x_y_z_GPa": [80.8, 80.8, 70.2], "linear_compressibilities_along_x_y_z_per_TPa": [5.11, 5.11, 9.39], "longitudinal_sound_speed_km_per_s": 5.47, "transverse_sound_speed_km_per_s": 3.08, "mean_sound_speed_km_per_s": 3.42, "debye_temperature_K": 417, "minimum_lattice_thermal_conductivity_W_per_m_K": 1.1}, "structure": {"cell": {"a": 7.861, "c": 11.32}, "sites": [["K", "4f", 0.1493, 0.1493, 0], ["K", "4g", 0.3154, 0.6846, 0], ["Zn", "4d", 0, 0.5, 0.25], ["P", "8j", 0.3629, 0.3629, 0.217], ["O", "4e", 0, 0, 0.3337], ["O", "8j", 0.3638, 0.3638, 0.349], ["O", "16k", 0.0789, 0.6963, 0.3413]], "relaxed_in": "r²SCAN", "starting_structure": "a measured one from the Crystallography Open Database"}, "ground_state": {"method": "r²SCAN", "program": "dft", "energy_above_hull_meV_per_atom": 0, "magnetic_order": "none"}, "run_times": {"this_property": ["r²SCAN relaxation in a fixed cell for the elastic constants, 5 runs (48 atoms, 36 k-points): from 16 s (4 steps) to 64 s (7 steps) on 16 vCPUs (AMD EPYC), summing to 3.7 min."]}}